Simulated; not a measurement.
{"formula": "Sc4Ni2Pt", "space_group": "R-3m", "property": "Bader charges", "method": {"name": "r²SCAN, with Bader's analysis of the density", "program": "our DFT code", "known_error": "In our tests on over 100 crystals, our DFT code's and VASP's mean charges of an element differed by 0.01 e in the median, and by about 0.3 e at most, in perchlorates, where our DFT code's match a calculation with all the electrons."}, "notes": ["Sites are numbered by element in the order of the structure's list, and are given only where an element's atoms differ by 0.05 e or more.", "A Bader charge is not an oxidation state: in a salt it's usually smaller, and in an alloy it also counts how the atoms share the space.", "Our own script averages the atoms' charges, and gives any maximum of the density on a bond between two like atoms of a non-metal or metalloid to those atoms.", "Electrons between the atoms, as in an electride, count as an atom's unless the density has a maximum there.", "The values leave out spin–orbit coupling."], "structure": {"cell": {"a": 4.486, "c": 21.662}, "sites": [["Sc", "6c", 0, 0, 0.1288], ["Sc", "6c", 0, 0, 0.3807], ["Ni", "6c", 0, 0, 0.2542], ["Pt", "3a", 0, 0, 0]], "relaxed_in": "r²SCAN", "starting_structure": "a calculated one from the Alexandria database"}, "values": {"mean_charges_e": {"Sc": 1.46, "Ni": -1.85, "Pt": -2.15}, "charges_of_unlike_sites_e": {"Sc1": 1.4, "Sc2": 1.52}, "mean_basin_volumes_Å3": {"Sc": 12.1, "Ni": 25.5, "Pt": 26.4}}, "ground_state": {"method": "r²SCAN", "program": "our DFT code", "energy_above_hull_meV_per_atom": 82, "magnetic_order": "none"}, "run_times": {"this_property": ["Our DFT code, r²SCAN single point with Bader charges (7 atoms, 864 k-points): 41 s on 4 vCPUs (Intel Xeon)."]}}